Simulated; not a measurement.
{"formula": "Cs2CrCl4F2", "space_group": "C2/m", "property": "Bader charges", "method": {"name": "r²SCAN+U+rVV10 (U = 1 eV on Cr), with Bader's analysis of the density", "program": "our DFT code", "known_error": "In our tests on over 100 crystals, our DFT code's and VASP's mean charges of an element differed by 0.01 e in the median, and by about 0.3 e at most, in perchlorates, where our DFT code's match a calculation with all the electrons."}, "notes": ["A Bader charge is not an oxidation state: in a salt it's usually smaller, and in an alloy it also counts how the atoms share the space.", "Our own script averages the atoms' charges, and gives any maximum of the density on a bond between two like atoms of a non-metal or metalloid to those atoms.", "The remaining notes are on the crystal's structure and ground state.", "In our tests on five chlorides and bromides, the gap in r²SCAN with a U was up to 1.5 eV too narrow. We have tested no fluoride, whose gap may be several eV too narrow.", "r²SCAN+U+rVV10 can choose the wrong magnetic order, or give one to a crystal that really has none."], "caution": "The crystal's structure or ground state is in some doubt; see the notes after the results.", "structure": {"cell": {"a": 11.605, "b": 6.987, "c": 5.718, "beta": 100.99}, "sites": [["Cs", "4i", 0.3302, 0, 0.6643], ["Cr", "2a", 0, 0, 0], ["Cl", "8j", 0.09, 0.2351, 0.8129], ["F", "4i", 0.1237, 0, 0.2431]], "relaxed_in": "r²SCAN+U+rVV10 (U = 1 eV on Cr)", "starting_structure": "a calculated one from the Alexandria database"}, "values": {"mean_charges_e": {"Cs": 0.89, "Cr": 2.0, "Cl": -0.61, "F": -0.66}, "mean_basin_volumes_Å3": {"Cs": 34.9, "Cr": 7.6, "Cl": 29.5, "F": 16.1}}, "ground_state": {"method": "r²SCAN+U+rVV10", "program": "our DFT code", "energy_above_hull_meV_per_atom": 84, "magnetic_order": "ferromagnetic", "kind_of_order_is_decided_in_this_method": false}, "notes_on_the_results": {"notes": ["The remaining notes are on the crystal's structure and ground state.", "The magnetic order is undecided, since the lowest states are too close to rank with confidence.", "The gap depends on the order: in r²SCAN+U+rVV10 and on the same k-points, another state, with opposed spins and no net moment, has a gap that is 0.06 eV wider."]}, "run_times": {"this_property": ["Our DFT code, r²SCAN+U+rVV10 single point with Bader charges (9 atoms, 252 k-points, spin-polarised): 43 s on 16 vCPUs (Intel Xeon)."]}}